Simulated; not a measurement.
{"fragment": "Mo(CH2CHCH2)3(CH2CHCH)", "formula": "MoC12H19", "face": "Mo(110)", "about": "Part of a network of reactions for the thermal atomic layer deposition of Mo on itself. The slab was cut from the crystal at rev-vdW-DF2's lattice (a = 3.149 Å), and is 6.7 Å thick, with its lowest 50% of atoms held. In rev-vdW-DF2's tests of this slab with Cl, CO and an adatom, a finer k-mesh than the energies' moved an energy of adsorption by up to 0.03 eV (1.5%), a wider cell (where the site was the same) by 0.02 eV (0.8%), and more held layers by 0.02 eV (0.9%), where the percentages are of those energies' mean size. ", "method": "Plane-wave PAW DFT. rev-vdW-DF2 made the structures and vibrations, from starts that learned potentials proposed, and r²SCAN+rVV10, optB88-vdW and RPBE are single points on those structures. optB88-vdW is close kin to rev-vdW-DF2, so their agreement shows little, and RPBE has no dispersion, so it binds large fragments too weakly. A star marks what is adsorbed. Each fragment is alone in its cell on a clean face, where a film that grows is crowded and rough. Energies are electronic, with no zero-point energy unless they say so. The slab is Mo100, with its lowest 50 atoms held, in a cell of 1.75 nm² by 25 Å, with a dipole correction. Its k-mesh is 2×2 shifted for structures and 3×3 for energies, which are extrapolated from a Gaussian smearing of 0.2 eV. Each energy had a search for lower electronic states. rev-vdW-DF2's also tested for a magnet, and the other methods have spin only where it found one. Free molecules and solids were relaxed in rev-vdW-DF2 too, in cells and meshes of their own, and each method has one cutoff for them and the slab. Atoms count as bonded within 1.22 times the sum of their covalent radii plus 0.1 Å, and hollows of different stacking aren't told apart. Wavenumbers are with the slab held still, so by the reduced mass the stretch of a bond to one of its atoms is too low, by up to about half where that atom is much the lighter.", "search": "The learned potential PET-MAD relaxed 112 starts, which were made by docking it at random sites. It then tried 96 changes to the lowest. Another learned potential relaxed 144 more starts. DFT relaxed 3 of the proposed structures. Its state came from none of those searches' starts, but from a second search or a saddle's descent.", "known_errors": ["Against 9 binding energies of H, O and small molecules on Ru, Rh and Ir, derived from measurements, the mean absolute error was 0.33 eV (29% of the mean size) in rev-vdW-DF2, 0.49 (43%) in r²SCAN+rVV10, 0.33 (29%) in optB88-vdW and 0.29 (25%) in RPBE. In rev-vdW-DF2, all of them were too strong. RPBE's error is mostly that of NH₃ and two alkanes, which it binds too weakly or not at all. In rev-vdW-DF2, 7 differences between them of over 0.2 eV (0.61 on average) were 25% off, and 100% had the right sign. So rev-vdW-DF2 missed our pass mark (0.2 eV and 25%, with differences under 50% off and 85% right in sign). Trends between faces are barely tested. No measured case had a halogen, a precursor or a large ligand, or was on Mo or a compound.", "In all 26 whole reactions that were checked against tabulated enthalpies (of metal halides, carbonyls and RuO₄), all four methods put the way from the gaseous precursor to the film too far uphill, by a mean 1.6 to 1.9 eV a molecule (47% to 57% of the mean size). Their spread doesn't show this error, and how it's shared among the steps is unknown.", "A random 75 early fragments were searched again, about three times as hard and from another seed. In rev-vdW-DF2 that found a state over 0.1 eV lower (3% of a mean formation energy) in 6 of them, by at most 0.8 eV. The larger ones among them had had about 50 to 65 starts on PET-MAD, where later ones have 112."], "first_starts_that_became_something_else_on_PET-MAD": {"Mo(CH2CHCH2)2(CH2CHCH)* + CH2CHCH2*": 13, "Mo(CH2CHCH2)2(CH2CCH2)(CH2CHCH)* + H*": 12, "Mo(CH2CHCH2CHCHCH2)(CH2CHCH2)2*": 11, "Mo(CH2CHCH2)2(CH2CHCH)2* + H*": 7, "others": 30}, "formation_energy_eV": {"reaction": "Mo(solid) + 12 CH4(g) → Mo(CH2CHCH2)3(CH2CHCH)* + 14.5 H2(g)", "rev-vdW-DF2": 7.3, "r²SCAN+rVV10": 8.04, "optB88-vdW": 7.65, "RPBE": 12.66, "range": "5.36 eV, 60% of their mean size (0.74 eV without RPBE)", "signs": "agree"}, "in_rev-vdW-DF2": {"bonded": "Mo to 4 Mo; C to 1 Mo (×5); C to 3 Mo (×4); H to 1 Mo (×4); C to 2 Mo (×2)", "bonds_to_the_slab_Å": {"Mo1–Mo(s)": [2.44, 2.67, 2.91, 2.93], "C2–Mo(s)": [2.4], "C5–Mo(s)": [2.31, 2.45, 2.6], "H6–Mo(s)": [2.04], "C7–Mo(s)": [2.22], "C10–Mo(s)": [2.33, 2.34, 2.52], "H12–Mo(s)": [2.13], "C13–Mo(s)": [2.13], "C15–Mo(s)": [2.35, 2.41], "C18–Mo(s)": [2.42, 2.42, 2.46], "H20–Mo(s)": [2.09], "C21–Mo(s)": [2.28, 2.42], "C23–Mo(s)": [2.26], "C26–Mo(s)": [2.13, 2.26, 2.29], "H27–Mo(s)": [2.07], "C28–Mo(s)": [2.42]}, "own_bonds_Å": {"Mo1–C2": 2.35, "C2–C5": 1.51, "C5–H6": 1.15, "C5–C7": 1.48, "Mo1–C13": 2.5, "C10–C13": 1.5, "C13–C15": 1.48, "C18–H20": 1.14, "C18–C21": 1.51, "Mo1–C23": 2.45, "C21–C23": 1.49, "C26–H27": 1.15, "Mo1–C28": 2.5, "C26–C28": 1.46, "Mo1–C30": 2.21, "C28–C30": 1.45}, "bader_charge_e": -3.37, "bader_charges_e": {"Mo1": 0.77, "C2": -0.36, "C5": -0.32, "C7": -0.26, "C10": -0.42, "C13": -0.29, "C15": -0.35, "C18": -0.43, "C21": -0.29, "C23": -0.34, "C26": -0.66, "C28": -0.18, "C30": -0.26}, "work_function_eV": {"clean": 4.84, "with_it": 3.91}, "d_band_centre_of_the_bonded_atoms_when_clean_eV": -0.2, "largest_move_of_a_slab_atom_Å": 0.21, "wavenumbers_cm-1": "113 116 149 170 174 180 188 194 225 236 238 251 260 281 310 311 313 328 339 359 377 383 396 399 421 465 475 489 505 528 554 573 591 598 612 633 650 665 693 737 757 801 819 848 859 881 910 931 937 942 945 981 985 1013 1024 1035 1047 1063 1075 1082 1089 1129 1135 1167 1170 1185 1207 1243 1249 1283 1314 1347 1348 1366 1375 1391 1406 2410 2440 2482 2543 2708 2730 2772 2784 2871 2903 2913 2920 2947 2974 2979 3022 3033 3049 3062", "poses_and_their_eV_above_it_on_the_structures_mesh": [["Mo to 4 Mo; C to 1 Mo (×5); C to 3 Mo (×4); H to 1 Mo (×4); C to 2 Mo (×2)", 0.0], ["Mo to 4 Mo; C to 1 Mo (×4); C to 3 Mo (×2); H to 1 Mo (×3); C to 2 Mo (×4)", 0.67], ["Mo to 4 Mo; C to 1 Mo (×3); C to 2 Mo (×3); C to 3 Mo (×3); H to 1 Mo (×4)", 0.79]], "structure_Å": "Mo1 0.00 0.00 2.07; C2 -1.47 -1.79 2.44; H3 -1.76 -1.12 3.27; H4 -0.85 -2.59 2.86; C5 -2.74 -2.37 1.85; H6 -2.75 -3.51 2.00; C7 -4.06 -1.80 2.18; H8 -4.81 -2.53 2.50; H9 -4.07 -0.91 2.82; C10 1.58 -3.10 1.79; H11 0.66 -3.59 2.19; H12 2.45 -3.78 2.09; C13 1.81 -1.72 2.31; H14 1.28 -1.41 3.26; C15 3.19 -1.24 2.08; H16 3.44 -0.31 2.59; H17 3.97 -2.02 2.28; C18 -4.12 2.72 1.82; H19 -4.64 3.40 2.51; H20 -4.60 1.70 2.02; C21 -2.63 2.59 2.02; H22 -2.12 3.46 2.47; C23 -2.06 1.27 2.43; H24 -1.29 1.40 3.23; H25 -2.83 0.58 2.79; C26 2.39 2.31 1.52; H27 3.31 1.76 1.96; C28 1.25 2.15 2.41; H29 0.57 3.01 2.51; C30 1.21 1.19 3.50; H31 2.16 0.72 3.77; H32 0.63 1.49 4.38; Mo(s) -1.85 1.21 0.18; Mo(s) -1.06 -1.44 0.09; Mo(s) 0.93 1.23 0.18; Mo(s) 1.78 -1.39 0.21; Mo(s) -2.72 -4.00 0.02; Mo(s) -3.74 -1.41 0.01; Mo(s) 0.01 -3.94 0.01; Mo(s) 2.75 -4.03 -0.01; Mo(s) 4.51 -1.45 0.07; Mo(s) -4.60 1.20 -0.01; Mo(s) -5.46 3.77 0.05; Mo(s) -2.80 3.71 0.04; Mo(s) 3.69 1.19 0.01; Mo(s) 2.70 3.79 0.03"}, "run_times": ["a search for a fragment's poses with the learned potential PET-MAD (132 atoms): 1,965 s on 16 vCPUs (AMD EPYC).", "relaxations with a learned potential, and not DFT (132 atoms): 38 s on one shared H100.", "rev-vdW-DF2 relaxation of a slab, 4 runs (100 to 132 atoms): 112 to 655 s each on 16 vCPUs (AMD EPYC, Intel Xeon).", "rev-vdW-DF2 single point on a slab, with a search for lower electronic states, 3 runs (100 to 132 atoms): 64 to 888 s each on 16 vCPUs (AMD EPYC, Intel Xeon).", "r²SCAN+rVV10 single point on a slab, with a search for lower electronic states, 2 runs (100 to 132 atoms): 253 to 610 s each on 16 vCPUs (AMD EPYC, Intel Xeon).", "optB88-vdW single point on a slab, with a search for lower electronic states, 2 runs (100 to 132 atoms): 78 to 241 s each on 16 vCPUs (AMD EPYC, Intel Xeon).", "RPBE single point on a slab, with a search for lower electronic states, 2 runs (100 to 132 atoms): 63 to 96 s each on 16 vCPUs (AMD EPYC).", "rev-vdW-DF2 force constants of an adsorbate by finite differences in the DFT code, 6 runs (132 atoms): 1,162 to 3,642 s each on 16 vCPUs (AMD EPYC, Intel Xeon)."]}